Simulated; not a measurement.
{"formula": "Au6GaAl", "space_group": "I4/mmm", "property": "band gap", "method": {"name": "HSE06, without phonons or spin–orbit coupling", "program": "dft", "known_error": "In our tests HSE06 closed several narrow gaps, of up to 0.3 eV, and an optical one of 0.75 eV. A zero can also be false where the real crystal has a lower symmetry."}, "values": {"band_gap_eV": 0.0, "band_gap_with_spin_orbit_eV": null}, "structure": {"cell": {"a": 4.967, "c": 11.201}, "sites": [["Au", "4e", 0, 0, 0.2552], ["Au", "8g", 0, 0.5, 0.1212], ["Ga", "2a", 0, 0, 0], ["Al", "2b", 0, 0, 0.5]], "relaxed_in": "r²SCAN", "starting_structure": "a calculated one from the Alexandria database"}, "ground_state": {"method": "r²SCAN", "program": "dft", "energy_above_hull_meV_per_atom": 80, "band_gap_eV": 0.0, "band_gap_with_spin_orbit_eV": 0.0, "magnetic_order": "none"}, "notes_on_the_results": {"notes": ["HSE06 with spin–orbit coupling wasn't run, since so plain a metal would have no gap with it either.", "The remaining notes are on the crystal's structure and ground state.", "The crystal's relaxation began in space group Fmmm with 8 atoms in the primitive cell, and ended within 0.03 Å of the higher symmetry of space group I4/mmm."]}, "run_times": {"this_property": ["HSE06 single point with band energies (8 atoms, 147 k-points, bands at 5 k-points): 24 s on 16 vCPUs (AMD EPYC)."]}}